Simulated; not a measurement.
{"title": "Infrared bands before and after a step. Ligand exchange on a hydrogen-ended face, on Si(100)-(2×1), with one H on each dimer atom: HfBr₄ binds at Si–H and loses Br as HBr", "sort": "ligand exchange on a hydrogen-ended face", "process": "Steps of this sort occur in a precursor's half-cycle of atomic layer deposition. These molecules and this surface are one of many combinations that were calculated for comparison, and need not be a working process.", "equation": "Si–H* + HfBr₄ → Si–HfBr₃* + HBr", "notation": "A star marks what is bound to the surface.", "surface": "Si(100)-(2×1), with one H on each dimer atom", "molecules": ["HfBr₄, hafnium tetrabromide", "HBr, hydrogen bromide"], "series": [{"series": "on several surfaces: HfBr₄ binds at X–H and loses Br as HBr", "what_changes": "the surface", "here": "Si(100)-(2×1), with one H on each dimer atom"}, {"series": "on Si(100)-(2×1), with one H on each dimer atom: MBr₄ binds at Si–H and loses Br as HBr", "what_changes": "the central atom M", "here": "Hf"}, {"series": "on Si(100)-(2×1), with one H on each dimer atom: HfL₄ binds at Si–H and loses L as HL", "what_changes": "the ligand L", "here": "Br"}], "method": {"structures": "The slab was cut from the bulk crystal, with 7 atomic layers and an H-capped back. The lowest 2 layers and their H are held. The cell has r²SCAN+rVV10's own lattice constants. This is the flat monohydride, whereas a wafer that was last cleaned in HF is rougher and richer in H. A learned potential (or in a few steps a rule) proposed the step's product, and r²SCAN+rVV10 in our DFT code relaxed it and the surface before the step. Lower forms may exist. The periodic cell is 10.87 by 10.87 Å at 90°, with about 10 Å of vacuum along z. For this record each method relaxed all but the 32 held atoms again, in that same cell, by our quasi-Newton optimiser on VASP's forces, to 0.015 eV/Å unless a doubt says otherwise.", "dft": "Plane-wave PAW DFT in VASP 6.6.1, with a cutoff of 520 eV, a 2×2 mesh of k-points shifted from Γ by 0.5 and 0.5 of a step, Gaussian smearing of 0.01 eV, a dipole correction, and no spin unless a note says so. A value is r²SCAN+rVV10's unless it names another method.", "vibrations": "Each method's force constants are from central differences of its forces, at ±0.03 Å, or ±0.015 Å for an H on C, N, O, F or another H. Only the atoms whose positions are listed move: the added and the reacting groups, some other groups whose bond to H the step stretches, shortens or turns, and some of the atoms that hold them. The others are held in place, and atoms that a translation of the slab relates share their constants.", "bands": "A band gathers nearby modes with one assignment, and gives their summed intensity and their mean wavenumber, weighted by the intensities of r²SCAN+rVV10's modes. Another method's modes, and those with every moving H replaced by D, are matched by overlap, and left out where that is poor. Modes under 300 cm⁻¹ aren't given, nor the slab's own, nor most that are dark because like groups move out of phase. A band's coupling is the kinetic energy that the held neighbours would have as free masses, as a share of its own. It's stated from 4%, where the band is less sure, and the band is left out from 8%, or from 30% for a ligand's own motion. Some that are given still lie among the slab's own phonons, and would mix with them.", "assignments": "Our code makes the assignments, by each bond's share of the potential energy and the bends' kinetic energies. Shares are rough for bends, and for bonds in a ring or a bridge, so a name with a share under half is unsure too. “On” lists a group's bonded neighbours, and a dash says nothing of a bond's order. A force constant is the Cartesian one between the bond's two atoms, along the bond, and not a valence one.", "intensities": "An intensity is the usual double-harmonic one, per mole of cells, for only the named directions of the field. The normal one is from the slope of the whole cell's dipole, so it includes the slab's screening, and is that for a field in the vacuum. That slope is found from the forces in fields of ±0.1 V/Å. The in-plane one sums both directions, from PBEsol's Born charges by perturbation theory, with no dipole correction. These are rough on so few k-points, and what their sum misses zero by is taken off the slab's own heavy atoms. ", "anharmonicity": "“With anharmonicity” is an estimate for stretches of H, which takes each bond as a Morse oscillator whose exponent is from DFT's forces at ±0.06 Å, with one exponent for all of a carbon's H. It's rough for hydrogen-bonded groups."}, "known_errors": ["Against 31 measured bands of groups on semiconductors, r²SCAN+rVV10's wavenumbers (with anharmonicity for stretches of H, and otherwise harmonic) are a median 0.6% off, or 12 cm⁻¹, with 12 too high. 30 are within 6%, and the worst is 7% off. Of 23 differences of 20 cm⁻¹ or more between like bands, 23 have the right sign, and their median error is 30%. That passed our marks, which were a median of 2.5%, nine in ten within 6%, four signs in five, and differences to 50%.", "Intensities weren't checked on surfaces. In 21 measured bands of 8 small gases, r²SCAN+rVV10's are a median 18% off, and lie between 0.7 and 1.6 times the measured ones, which are themselves unsure by 10 to 20%.", "The former's intensities of over 10 km/mol changed by a median of under 1% (at most 87%).", "The former's intensities of over 10 km/mol changed by a median 3% (at most 25%).", "Wavenumbers are unscaled, and are for this one structure at rest, with its periodic images moving in phase. Overtones, Fermi resonances, line widths, temperature, other conformers and sites, and coupling to groups that are held are all left out."], "before_the_step": {"moving_atoms": "Si₂H₂", "modes_given": "6 of 12", "bands": [{"assignment": "Si–H stretch of SiH on three Si", "at": "Si52 Si55", "modes": 2, "harmonic_per_cm": {"r²SCAN+rVV10": 2156, "rev-vdW-DF2": 2081, "PBEsol": 2095}, "with_anharmonicity_per_cm": 2075, "harmonic_with_D_per_cm": 1551, "bond_Å": {"r²SCAN+rVV10": 1.493, "rev-vdW-DF2": 1.505, "PBEsol": 1.506}, "force_constant_eV_per_Å2": 16.1}, {"assignment": "bend of SiH on three Si", "at": "Si52 Si55", "modes": 4, "harmonic_per_cm": {"r²SCAN+rVV10": 619, "rev-vdW-DF2": 592, "PBEsol": 583}, "range_per_cm": [613, 621], "harmonic_with_D_per_cm": 458, "normal_intensity_km_per_mol": {"r²SCAN+rVV10": 0.5, "rev-vdW-DF2": 0.4, "PBEsol": 0.3}}], "agreement": "rev-vdW-DF2's wavenumbers lie a mean 3.9% below r²SCAN+rVV10's. PBEsol's wavenumbers lie a mean 4.3% below r²SCAN+rVV10's.", "positions_Å": "Si52 4.93 3.23 13.69; Si55 8.66 -0.51 13.69; H76 5.31 2.85 15.09; H79 8.28 -0.13 15.09"}, "after_the_step": {"moving_atoms": "HfSi₂HBr₃", "modes_given": "3 of 21", "bands": [{"assignment": "Si–H stretch of SiH on three Si", "at": "Si52", "modes": 1, "harmonic_per_cm": {"r²SCAN+rVV10": 2180, "rev-vdW-DF2": 2105, "PBEsol": 2098}, "with_anharmonicity_per_cm": 2101, "harmonic_with_D_per_cm": 1567, "bond_Å": {"r²SCAN+rVV10": 1.489, "rev-vdW-DF2": 1.502, "PBEsol": 1.506}, "force_constant_eV_per_Å2": 16.3}, {"assignment": "bend of SiH on three Si", "at": "Si52", "modes": 2, "harmonic_per_cm": {"r²SCAN+rVV10": 614, "rev-vdW-DF2": 589, "PBEsol": 581}, "range_per_cm": [610, 619], "harmonic_with_D_per_cm": 455, "normal_intensity_km_per_mol": {"r²SCAN+rVV10": 0.3, "rev-vdW-DF2": 0.3, "PBEsol": 0.3}}], "strongest_left_out_for_their_coupling": ["Hf–Si stretch of Si on Hf and three Si"], "agreement": "rev-vdW-DF2's wavenumbers lie a mean 3.8% below r²SCAN+rVV10's. PBEsol's wavenumbers lie a mean 4.6% below r²SCAN+rVV10's.", "positions_Å": "Si52 4.91 3.24 13.68; Si55 8.66 -0.49 13.73; H76 5.25 2.86 15.08; Hf81 8.67 -0.11 16.36; Br83 7.49 -2.04 17.30; Br84 11.01 -0.01 17.08; Br85 7.55 2.01 16.77"}, "difference_spectrum": {"about": "r²SCAN+rVV10's harmonic spectrum of the moving groups alone, after the step less before, for a field along the normal, with Gaussian lines 20 cm⁻¹ wide at half height. These are its largest peaks above 950 cm⁻¹ that come from the bands given, each as the km/mol of one line of the same height. A band that only shifts makes a loss beside a gain, though one of the two can be too low or too weak to be listed. Gases aren't included. Nor are any groups that were held, whose intensities can change by as much or more, as an adsorbate screens or turns them.", "peaks": [{"per_cm": 2182, "mostly": "Si–H stretch of SiH on three Si"}, {"per_cm": 2157, "mostly": "Si–H stretch of SiH on three Si"}], "held_groups": "By PBEsol's forces in fields of ±0.1 V/Å, and with each bond as a local mode, the held bonds' stretches' summed normal intensity goes from 82 to 42 km/mol for 6 Si–H."}, "run_times": ["r²SCAN+rVV10 relaxation in VASP, after a rough warm-up in PBEsol, 2 runs (80 to 83 atoms): 353 to 539 s each on 32 vCPUs (AMD EPYC).", "r²SCAN+rVV10 force constants and dipole derivatives by finite differences in VASP, after a rough warm-up in PBEsol, 4 runs (80 to 83 atoms): 1,701 to 5,018 s each on 32 vCPUs (AMD EPYC, Intel Xeon).", "r²SCAN+rVV10 forces in two fields along the normal in VASP, after a rough warm-up in PBEsol, 2 runs (80 to 83 atoms): 317 to 513 s each on 32 vCPUs (AMD EPYC).", "rev-vdW-DF2 relaxation in VASP, after a rough warm-up in PBEsol, 2 runs (80 to 83 atoms): 439 to 550 s each on 16 vCPUs (AMD EPYC, Intel Xeon).", "rev-vdW-DF2 force constants and dipole derivatives by finite differences in VASP, after a rough warm-up in PBEsol, 3 runs (80 to 83 atoms): 1,225 to 7,556 s each on 16 vCPUs (AMD EPYC).", "rev-vdW-DF2 forces in two fields along the normal in VASP, after a rough warm-up in PBEsol, 2 runs (80 to 83 atoms): 732 to 817 s each on 16 vCPUs (AMD EPYC, Intel Xeon).", "PBEsol relaxation in VASP, after a rough warm-up in PBEsol, 2 runs (80 to 83 atoms): 270 s each on 16 vCPUs (AMD EPYC, Intel Xeon).", "PBEsol force constants and dipole derivatives by finite differences in VASP, after a rough warm-up in PBEsol, 3 runs (80 to 83 atoms): 850 to 3,734 s each on 16 vCPUs (AMD EPYC, Intel Xeon).", "PBEsol Born charges by perturbation theory in VASP, after a rough warm-up in PBEsol, 2 runs (80 to 83 atoms): 1,192 to 2,796 s each on 16 vCPUs (AMD EPYC, Intel Xeon).", "PBEsol forces in two fields along the normal in VASP, after a rough warm-up in PBEsol, 2 runs (80 to 83 atoms): 228 to 326 s each on 16 vCPUs (AMD EPYC)."]}